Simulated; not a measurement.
{"series": "Ta adatoms at steps of Zr", "what_changes": "the step", "about": "These values are gathered from the members' own records, and the series may have further members that aren't given here. A pair of members is compared in the methods that have both. The methods disagree on it if two put it in opposite orders, each by more than any stated margin, and it's otherwise too close to tell if one is within that margin. Signs are counted likewise. A percentage is null where the mean size is within the margin. Agreement between methods doesn't show that they're right.", "quantities": [{"quantity": "adsorption energy at the step's foot, in eV", "methods_and_checks": ["Plane-wave PAW in the DFT code. Sites and paths were searched on a learned potential that was corrected to each member's first method, and were converged in every semilocal one, while any hybrid's values are single points. The steps lie only four to six rows apart, and wider terraces weren't tried. That, the slab's thinness and its k-mesh can each move a small value by a large part of itself. An adsorption energy is from the clean slab and the free atom, and is negative where the atom binds. Against 26 measured adsorption energies of metal atoms, nearly all on metals, r²SCAN+rVV10's median error is 26% (0.53 eV; always guessing the measured median gives 15%), and it binds too strongly in 21. That misses our mark of 10%."], "members": [{"member": "a B step (with a triangular microfacet) of Zr(0001)", "note": "Its own record lists a doubt, and the adatom is only metastable on the surface.", "PBEsol": -7.73, "r²SCAN+rVV10": -6.938, "RPBE": -6.364}, {"member": "an A step (with a square microfacet) of Zr(0001)", "note": "Its own record lists a doubt, and the adatom is only metastable on the surface.", "PBEsol": -7.605, "r²SCAN+rVV10": -6.74, "RPBE": -6.186}], "agreement": {"margin": 0.02, "all methods": {"on_each_member's_sign": {"agree": 2, "disagree": 0}, "on_each_pair's_order": {"agree": 1, "disagree": 0}}, "r²SCAN+rVV10 against PBEsol": {"on_each_member's_sign": {"agree": 2, "disagree": 0}, "on_each_pair's_order": {"agree": 1, "disagree": 0}, "mean_difference": 0.829, "mean_absolute_difference_as_percent_of_the_mean_size": 10.8, "mean_absolute_difference_in_changes_between_members_as_percent_of_their_mean_size": 58.4}, "RPBE against PBEsol": {"on_each_member's_sign": {"agree": 2, "disagree": 0}, "on_each_pair's_order": {"agree": 1, "disagree": 0}, "mean_difference": 1.39, "mean_absolute_difference_as_percent_of_the_mean_size": 18.2, "mean_absolute_difference_in_changes_between_members_as_percent_of_their_mean_size": 42.4}}}]}